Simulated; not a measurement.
{"property": "hyperfine couplings of a paramagnetic defect, as ESR and ENDOR would see them", "host": "4H-SiC", "formula": "SiC", "defect": "Mg on a site of Si next to O on a site of C", "symbol": "Mg_Si–O_C", "charge": 1, "spin_S": "1/2", "lies_on": "the hexagonal site of C and the quasi-cubic site of Si", "method": "Every coupling is calculated by DFT, and not measured, in the plane-wave PAW program VASP 6.6.1 (a patched build), with the tensors as in Szász, Hornos, Marsman and Gali (Phys. Rev. B 88, 075202). Each is under its method's name: the screened hybrid HSE06; DD-PBE0, an unscreened hybrid with a share of 1/ε∞ = 0.151 of exact exchange (with ε∞ from r²SCAN in our DFT code); the meta-GGA r²SCAN; or the GGA PBEsol. With less exact exchange a trapped carrier tends to spread further. The cell has 160 sites, on r²SCAN's lattice from our DFT code, with the Γ point alone, a cutoff of 405 eV and the PAW files C, Mg_pv, O and Si_GW. The starting structure and the spin came from an earlier search over sites, shapes and spins, in r²SCAN and HSE06 in our DFT code. HSE06 relaxed it at that spin, aiming at forces under 0.05 eV/Å. Each method was then made self-consistent at that one structure and spin, from HSE06's orbitals. To show the one k-point's error, which is probably smaller in the hybrids, PBEsol was also run on a 2×2×2 Monkhorst–Pack mesh. The contact term includes VASP's perturbative term for the core's polarisation at C and O, which VASP finds with a GGA's potential in every method. It leaves out the frozen core's polarisation at Mg and Si. The calculation is scalar-relativistic, with no spin–orbit coupling, and so has no g shift and no orbital term. It has no vibrations either. Nuclear spins, moments and abundances are from EasySpin's table, after Stone (IAEA INDC(NDS)-0658 and 0650).", "lab_check": "For nuclei other than transition-metal guests' own, the method passed its check against 73 measured couplings of 45 centres: HSE06's median error in a coupling's size was 7%, with 65 within 30%. DD-PBE0's was 7%, r²SCAN's 10% and PBEsol's 19%. HSE06's median error in 16 measured quadrupole couplings' sizes was 8%, and 58 of 71 centres had the point group of their source's model. Signs weren't checked, and many of the measured values were read from abstracts or from others' tables. Another 8 measured centres have no finished calculation.", "known_error": "In tests in HSE06 on a few centres, the largest coupling of the atom with the most spin changed by up to 7% in a cell twice as large (5 centres, in SiC, AlN, Si₃N₄ and HfO₂), by up to 3% with a higher cutoff and finer grids (9 centres), and by under 1% when relaxed further (10). In the first two of those tests, weaker couplings changed by up to 11% and 6%. All of those were at the Γ point. For five more centres in smaller cells of InGaZnO₄, In₂O₃ and ZnO, three of them at a mean-value point, the higher cutoff and finer grids changed none by over 4%. In narrower gaps the spin reaches further, and the errors are larger: for Se⁺ in Si, in PBEsol, 512 sites on a mesh changed the nearest Si's coupling by about 20%, and a weaker one by over a factor of two. Each PAW file was tested on a few small radicals or free ions, against all-electron X2C in PySCF in the same functional, with the coupling's operator by our own code. Each isotope below has VASP's error in a for the worst test with s-like spin, and for the worst with pure p or d spin, whose a comes from polarisation alone, where there was such a test. Those errors are percentages of the all-electron HSE06 value, and a positive one lies on the side away from zero. With p or d spin, much of r²SCAN's and PBEsol's difference from HSE06 in a is this error in the core's treatment, so b and the atoms' spins compare the functionals more fairly. The field gradients weren't tested in that way. Quadrupole couplings of B, Zn, Ga, Ge and In may be somewhat off. Searching 61 defects again, with three times the random moves, found a lower state at 7 of their 183 stable charges (4%).", "definitions": "Couplings are for H = S·A·I, with the state's whole spin S, and include the sign of the isotope's magnetic moment. The isotropic part a is the contact term. The axial part b is half of the dipolar principal value of largest size, so an axial tensor has a + 2b along its axis and a − b across it. At g = 2, 28.0 MHz splits a line by 1 mT. Vzz is the electric field gradient's principal value of largest size, and η is |Vxx − Vyy|/|Vzz|. In the methods other than HSE06, b and Vzz are from the principal values whose axes lie nearest to HSE06's. An atom's spin is the net spin, in electrons, of all the space that is nearer to it than to any other atom, so a vacancy's is shared among its neighbours. The parts by angular momentum are those within its PAW sphere, which misses much of a diffuse orbital and can take in some of a neighbour's. Places are in Å from the defect's middle. They and the axes are in the Cartesian frame of the primitive cell below. A small v is a vacancy.", "structure_in_HSE06": {"in_words": "One Mg lies on a 4-fold site of Si, with 3 C at 2.05 to 2.16 Å and 1 O at 2.09 Å. One O lies on a 4-fold site of C, with 3 Si at 1.91 to 1.92 Å and 1 Mg at 2.09 Å. Those two atoms are 2.09 Å apart.", "atoms_as_element_x_y_z_spin": ["Mg -0.01 0.99 0.34 0.05", "O 0.01 -0.99 -0.34 0.00", "Si 1.61 -1.73 0.39 0.00", "Si 0.01 -0.80 -2.24 0.00", "Si -1.60 -1.73 0.39 0.00", "C -1.68 1.99 -0.32 0.06", "C 0.03 1.01 2.41 0.06", "C 1.77 2.03 -0.32 0.52"]}, "spin_on_all_atoms_by_element": {"HSE06": {"C": 0.91, "Mg": 0.05, "O": 0.0, "Si": 0.03}, "DD-PBE0": {"C": 0.9, "Mg": 0.05, "O": 0.0, "Si": 0.04}, "r²SCAN": {"C": 0.92, "Mg": 0.05, "O": 0.0, "Si": 0.03}, "PBEsol": {"C": 0.88, "Mg": 0.04, "O": 0.0, "Si": 0.07}, "PBEsol on the mesh": {"C": 0.88, "Mg": 0.05, "O": 0.0, "Si": 0.07}}, "isotopes": {"²⁵Mg": {"I": "5/2", "γ/2π_MHz/T": -2.608, "Q_barn": 0.199, "natural_abundance_percent": 10.0, "tests_on_radicals": {"with s-like spin": {"all_electron_a_in_HSE06_MHz": -177, "VASP's_error_percent": {"HSE06": 0, "r²SCAN": -6, "PBEsol": 0}}, "VASP's_error_in_b_in_HSE06_percent": 1}}, "¹⁷O": {"I": "5/2", "γ/2π_MHz/T": -5.774, "Q_barn": -0.0256, "natural_abundance_percent": 0.038, "tests_on_radicals": {"with s-like spin": {"all_electron_a_in_HSE06_MHz": -275, "VASP's_error_percent": {"HSE06": 3, "r²SCAN": 15, "PBEsol": 6}}, "with pure p spin": {"all_electron_a_in_HSE06_MHz": -58.8, "VASP's_error_percent": {"HSE06": 5, "r²SCAN": 69, "PBEsol": 19}}, "VASP's_error_in_b_in_HSE06_percent": 2}}, "¹³C": {"I": "1/2", "γ/2π_MHz/T": 10.708, "natural_abundance_percent": 1.07, "tests_on_radicals": {"with s-like spin": {"all_electron_a_in_HSE06_MHz": 288, "VASP's_error_percent": {"HSE06": 1, "r²SCAN": 9, "PBEsol": 5}}, "with pure p spin": {"all_electron_a_in_HSE06_MHz": 83.2, "VASP's_error_percent": {"HSE06": 5, "r²SCAN": 40, "PBEsol": 19}}, "VASP's_error_in_b_in_HSE06_percent": 3}}, "²⁹Si": {"I": "1/2", "γ/2π_MHz/T": -8.465, "natural_abundance_percent": 4.6832, "tests_on_radicals": {"with s-like spin": {"all_electron_a_in_HSE06_MHz": -416, "VASP's_error_percent": {"HSE06": 1, "r²SCAN": -5, "PBEsol": 2}}, "with pure p spin": {"all_electron_a_in_HSE06_MHz": -145, "VASP's_error_percent": {"HSE06": 3, "r²SCAN": -15, "PBEsol": 8}}, "VASP's_error_in_b_in_HSE06_percent": -1}}}, "about_the_shells": "No symmetry was imposed on the runs. The approximate point group has those of the crystal's operations that keep the nearby atoms within 0.07 Å (0.2 Å in a flexible network, if its bonds match), and the main spins and their couplings within 15%, in HSE06 or on a mesh if one was run. Spins and tensors are averaged over it, since the supercell and its k-point often have less symmetry than the defect. Where they split like nuclei by more than that, the group found is too low. A shell is the nuclei of one element that lie about as far from the defect's middle and whose principal values match within about 5% of the largest, by symmetry or by chance. Its values are their mean, and its place, neighbours and axis are those of one of them. Only the defect's own atoms, those with the most spin and the most strongly coupled are given, and none that lies nearly as close to the defect's image in the next cell. The values are for one frozen structure, whose spin can be gathered on fewer atoms than ESR finds. A real centre that hops or tunnels between like distortions shows their average, and one on another of the host's sites may differ.", "approximate_point_group": "C1", "shells": [{"nucleus": "²⁵Mg", "count": 1, "role": "the defect's own", "place_Å": "-0.01 0.99 0.34", "from_the_nearest_atom_with_the_most_spin_Å": 2.16, "neighbours": "3 C at 2.05 to 2.16 Å and 1 O at 2.09 Å", "spin_on_each_atom": {"HSE06": 0.054, "DD-PBE0": 0.051, "r²SCAN": 0.05, "PBEsol": 0.044, "PBEsol on the mesh": 0.048}, "spin_in_its_sphere_in_HSE06": {"s": -0.003, "p": 0.018, "d": 0.006}, "isotropic_a_MHz": {"HSE06": 7.45, "DD-PBE0": 7.17, "r²SCAN": 5.33, "PBEsol": 3.18, "PBEsol on the mesh": 3.48}, "axial_b_MHz": {"HSE06": -3.58, "DD-PBE0": -3.35, "r²SCAN": -3.26, "PBEsol": -2.65, "PBEsol on the mesh": -2.88}, "principal_values_in_HSE06_MHz": [11.1, 10.9, 0.28], "axis_of_b_in_HSE06": "0.87 0.25 -0.43", "quadrupole_coupling_eQVzz/h_MHz": {"HSE06": -17.4, "DD-PBE0": -16.5, "r²SCAN": -16.3, "PBEsol": -14.3, "PBEsol on the mesh": -14.8}, "η_in_HSE06": 0.38}, {"nucleus": "¹⁷O", "count": 1, "role": "the defect's own", "place_Å": "0.01 -0.99 -0.34", "from_the_nearest_atom_with_the_most_spin_Å": 3.49, "neighbours": "3 Si at 1.91 to 1.92 Å and 1 Mg at 2.09 Å", "spin_on_each_atom": {"HSE06": 0.001, "DD-PBE0": 0.002, "r²SCAN": 0.001, "PBEsol": 0.003, "PBEsol on the mesh": 0.002}, "spin_in_its_sphere_in_HSE06": {"p": 0.001}, "isotropic_a_MHz": {"HSE06": 1.69, "DD-PBE0": 1.46, "r²SCAN": 1.16, "PBEsol": 0.75, "PBEsol on the mesh": 0.7}, "core's_part_of_a_in_HSE06_MHz": 0.21, "axial_b_MHz": {"HSE06": -0.47, "DD-PBE0": -0.49, "r²SCAN": -0.49, "PBEsol": -0.58, "PBEsol on the mesh": -0.32}, "principal_values_in_HSE06_MHz": [2.2, 2.11, 0.75], "axis_of_b_in_HSE06": "0.86 0.47 -0.19", "quadrupole_coupling_eQVzz/h_MHz": {"HSE06": 4.71, "DD-PBE0": 4.67, "r²SCAN": 4.7, "PBEsol": 4.53, "PBEsol on the mesh": 4.44}, "η_in_HSE06": 0.05}, {"nucleus": "¹³C", "count": 1, "role": "the one with the most spin in HSE06", "place_Å": "1.77 2.03 -0.32", "neighbours": "3 Si at 1.85 to 1.86 Å and 1 Mg at 2.16 Å", "spin_on_each_atom": {"HSE06": 0.516, "DD-PBE0": 0.461, "r²SCAN": 0.453, "PBEsol": 0.332, "PBEsol on the mesh": 0.362}, "spin_in_its_sphere_in_HSE06": {"s": 0.015, "p": 0.274}, "isotropic_a_MHz": {"HSE06": 42.5, "DD-PBE0": 34.0, "r²SCAN": 66.8, "PBEsol": 22.1, "PBEsol on the mesh": 24.4}, "core's_part_of_a_in_HSE06_MHz": -56.0, "axial_b_MHz": {"HSE06": 48.7, "DD-PBE0": 43.8, "r²SCAN": 44.2, "PBEsol": 31.0, "PBEsol on the mesh": 33.8}, "principal_values_in_HSE06_MHz": [140, -6.24, -6.2], "axis_of_b_in_HSE06": "0.83 0.45 -0.32"}, {"nucleus": "²⁹Si", "count": 1, "place_Å": "3.12 1.01 0.41", "from_the_nearest_atom_with_the_most_spin_Å": 1.85, "neighbours": "4 C at 1.85 to 1.89 Å", "spin_on_each_atom": {"HSE06": 0.004, "DD-PBE0": 0.005, "r²SCAN": 0.002, "PBEsol": 0.008, "PBEsol on the mesh": 0.008}, "spin_in_its_sphere_in_HSE06": {"s": -0.003, "p": -0.005, "d": 0.01}, "isotropic_a_MHz": {"HSE06": 28.9, "DD-PBE0": 24.6, "r²SCAN": 25.2, "PBEsol": 15.3, "PBEsol on the mesh": 15.3}, "axial_b_MHz": {"HSE06": -0.82, "DD-PBE0": -0.82, "r²SCAN": -0.82, "PBEsol": -0.72, "PBEsol on the mesh": -0.79}, "principal_values_in_HSE06_MHz": [30.5, 28.9, 27.2]}, {"nucleus": "²⁹Si", "count": 1, "place_Å": "1.55 3.73 0.40", "from_the_nearest_atom_with_the_most_spin_Å": 1.85, "neighbours": "4 C at 1.85 to 1.89 Å", "spin_on_each_atom": {"HSE06": -0.001, "DD-PBE0": 0.001, "r²SCAN": -0.002, "PBEsol": 0.005, "PBEsol on the mesh": 0.005}, "spin_in_its_sphere_in_HSE06": {"s": -0.003, "p": -0.007, "d": 0.009}, "isotropic_a_MHz": {"HSE06": 28.8, "DD-PBE0": 24.8, "r²SCAN": 25.4, "PBEsol": 16.0, "PBEsol on the mesh": 16.3}, "axial_b_MHz": {"HSE06": 0.43, "DD-PBE0": 0.37, "r²SCAN": 0.56, "PBEsol": 0.34, "PBEsol on the mesh": 0.36}, "principal_values_in_HSE06_MHz": [29.7, 28.6, 28.2], "axis_of_b_in_HSE06": "0.79 -0.24 -0.56"}, {"nucleus": "²⁹Si", "count": 1, "place_Å": "1.58 1.92 -2.17", "from_the_nearest_atom_with_the_most_spin_Å": 1.86, "neighbours": "4 C at 1.86 to 1.90 Å", "spin_on_each_atom": {"HSE06": 0.007, "DD-PBE0": 0.008, "r²SCAN": 0.004, "PBEsol": 0.01, "PBEsol on the mesh": 0.011}, "spin_in_its_sphere_in_HSE06": {"s": -0.003, "p": -0.005, "d": 0.01}, "isotropic_a_MHz": {"HSE06": 26.6, "DD-PBE0": 23.1, "r²SCAN": 23.7, "PBEsol": 14.7, "PBEsol on the mesh": 15.4}, "axial_b_MHz": {"HSE06": -0.89, "DD-PBE0": -0.83, "r²SCAN": -0.76, "PBEsol": -0.57, "PBEsol on the mesh": -0.59}, "principal_values_in_HSE06_MHz": [27.8, 27.2, 24.8], "axis_of_b_in_HSE06": "0.14 0.07 0.99"}, {"nucleus": "¹³C", "count": 1, "place_Å": "4.65 1.90 -0.25", "from_the_nearest_atom_with_the_most_spin_Å": 2.89, "neighbours": "4 Si at 1.88 to 1.90 Å", "spin_on_each_atom": {"HSE06": 0.06, "DD-PBE0": 0.059, "r²SCAN": 0.059, "PBEsol": 0.055, "PBEsol on the mesh": 0.056}, "spin_in_its_sphere_in_HSE06": {"s": 0.003, "p": 0.035}, "isotropic_a_MHz": {"HSE06": 13.8, "DD-PBE0": 11.6, "r²SCAN": 15.7, "PBEsol": 8.32, "PBEsol on the mesh": 9.47}, "core's_part_of_a_in_HSE06_MHz": -7.14, "axial_b_MHz": {"HSE06": 6.64, "DD-PBE0": 6.57, "r²SCAN": 6.68, "PBEsol": 5.86, "PBEsol on the mesh": 5.87}, "principal_values_in_HSE06_MHz": [27.1, 7.24, 7.12], "axis_of_b_in_HSE06": "0.97 0.20 -0.14"}, {"nucleus": "¹³C", "count": 1, "place_Å": "3.10 4.59 -0.24", "from_the_nearest_atom_with_the_most_spin_Å": 2.89, "neighbours": "4 Si at 1.88 to 1.90 Å", "spin_on_each_atom": {"HSE06": 0.059, "DD-PBE0": 0.059, "r²SCAN": 0.06, "PBEsol": 0.055, "PBEsol on the mesh": 0.054}, "spin_in_its_sphere_in_HSE06": {"s": 0.003, "p": 0.035}, "isotropic_a_MHz": {"HSE06": 13.9, "DD-PBE0": 12.1, "r²SCAN": 16.3, "PBEsol": 9.36, "PBEsol on the mesh": 9.36}, "core's_part_of_a_in_HSE06_MHz": -7.11, "axial_b_MHz": {"HSE06": 6.58, "DD-PBE0": 6.61, "r²SCAN": 6.75, "PBEsol": 5.95, "PBEsol on the mesh": 5.72}, "principal_values_in_HSE06_MHz": [27.0, 7.36, 7.23], "axis_of_b_in_HSE06": "0.66 0.74 -0.13"}], "agreement_between_methods": {"about": "Each is against HSE06. The overlap is 1 − Σ|s − s′|/Σ(|s| + |s′|) over all atoms, and is 1 where their spins are the same. The counts and the mean are over the shells above that have a principal value of 5 MHz or more in HSE06, and the mean is of the changes' sizes, in the principal value whose axis lies nearest to that of HSE06's largest.", "DD-PBE0": {"overlap_of_the_atoms'_spins": 0.94, "shells_with_the_same_sign_of_a": "7 of 7", "same_strongest_shell": true, "mean_change_in_the_largest_principal_value_percent": 11}, "r²SCAN": {"overlap_of_the_atoms'_spins": 0.93, "shells_with_the_same_sign_of_a": "7 of 7", "same_strongest_shell": true, "mean_change_in_the_largest_principal_value_percent": 12}, "PBEsol": {"overlap_of_the_atoms'_spins": 0.79, "shells_with_the_same_sign_of_a": "7 of 7", "same_strongest_shell": true, "mean_change_in_the_largest_principal_value_percent": 39}}, "host_crystal": {"space_group": "P6_3mc", "primitive_cell_Å": ["3.0779 0.0000 0.0000", "-1.5390 2.6655 0.0000", "0.0000 0.0000 10.0772"], "supercell_matrix": [[0, 4, 0], [2, -1, -1], [-5, -2, 0]], "nearest_image_Å": 12.3}, "run_times": ["a rough start in PBEsol or PBEsol+U, an HSE06 relaxation, and the couplings in HSE06 and then in the three other methods, and in PBEsol on a mesh, in VASP (160 atoms): 3,121 s on 16 vCPUs (Intel Xeon)."]}